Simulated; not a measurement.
{"formula": "ZrTeSe4", "space_group": "P2/m", "property": "spin–orbit splittings at the band edges", "method": {"name": "r²SCAN with spin–orbit coupling", "program": "dft", "known_error": "In our tests on 11 semiconductors with no atom heavier than tellurium, r²SCAN's split-off energies were typically 5% under the measured ones (in Carrier and Wei, arXiv:cond-mat/0403409), while its gaps are usually too narrow, and its spin splittings have had only one test against measurement (Sakano et al., arXiv:1205.3005)."}, "notes": ["The bands, and so the gap, were made self-consistent with spin–orbit coupling, with no atom moved.", "The crystal has an inversion, which with time reversal keeps every level twofold, so no band's spins are split.", "Coordinates of k are in the reciprocal axes of the conventional cell.", "The remaining notes are on the crystal's structure and ground state.", "Without spin–orbit coupling, a narrow gap in r²SCAN+rVV10 of a compound of Sb, Te, Hg or Tl can be too wide as well as too narrow.", "With spin–orbit coupling a gap in r²SCAN+rVV10 is usually too narrow, so it needn't be nearer the real one than the gap without."], "values": {"r²SCAN_gap_without_the_coupling_eV": 0.94, "r²SCAN_gap_with_the_coupling_eV": 0.84, "valence_top_at": "zone-boundary point k = (0, 0, 0.5)", "conduction_bottom_at": "zone-boundary point k = (0, 0, 0.5)", "valence_spin_splitting_meV": 0, "valence_spin_splitting_coefficient_α_eV_Å": 0, "conduction_spin_splitting_meV": 0, "conduction_spin_splitting_coefficient_α_eV_Å": 0}, "structure": {"cell": {"a": 6.147, "b": 3.86, "c": 6.817, "beta": 90.52}, "sites": [["Zr", "1a", 0, 0, 0], ["Te", "1f", 0, 0.5, 0.5], ["Se", "2m", 0.259, 0, 0.3225], ["Se", "2n", 0.253, 0.5, 0.8403]], "relaxed_in": "r²SCAN+rVV10", "starting_structure": "a calculated one from the Alexandria database"}, "ground_state": {"method": "r²SCAN+rVV10", "program": "dft", "energy_above_hull_meV_per_atom": 65, "magnetic_order": "none"}, "notes_on_the_results": {"notes": ["Without the coupling, neither edge is a threefold level that lies clear of the other bands, so no split-off energy is given."]}, "run_times": {"this_property": ["r²SCAN single point, 2 runs (6 atoms): 7 s (60 k-points) and 11 s (224 k-points) on 4 vCPUs (AMD EPYC).", "r²SCAN single point with band energies (6 atoms, 144 k-points, bands at 224 k-points): 8 s on 16 vCPUs (AMD EPYC).", "r²SCAN single point with band energies (6 atoms, 144 k-points, bands at 39 k-points): 12 s on 4 vCPUs (AMD EPYC).", "r²SCAN+SOC single point with band energies (6 atoms, 90 k-points, with a search for the band edges over many further k-points): 10 s on 16 vCPUs (AMD EPYC).", "Together these used 6.8 vCPU-minutes."]}}